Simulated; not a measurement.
{"formula": "SrRh2Cu", "space_group": "R3m", "property": "relaxed structure and formation energy", "method": {"name": "r²SCAN", "program": "dft", "known_error": "On alloys and other crystals with few anions or none in our tests, it missed measured formation enthalpies by 0.05 eV per atom and volumes by 1.5% on average. Its competing phases and elements may have used any of our builds. Put on one zero, their energies agreed within 0.13 meV per atom in nine of ten, but about one magnetic run in fifty ended in another state."}, "notes": ["A learned potential took the relaxation's first steps, and DFT finished it. No distortion of lower symmetry was looked for, except any that an order of spins or orbitals brings, so the crystal may be unstable against one.", "The hull is built from a list of measured and predicted phases of these elements, in the same method. Most of those were relaxed by a learned potential and then loosely by DFT, which in a few left the potential's cell as it was.", "In our tests the cohesive energies of 22 transition metals missed by 0.4 eV per atom on average, and a compound carries its elements' errors in proportion.", "The states at the Fermi level are averaged over about 0.1 eV.", "A label such as Rh1 counts that element's sites, in the structure's order.", "The formation energy is relative to fcc Sr (ferromagnetic in r²SCAN, unlike the real metal; the moments lower that metal by about 8 meV per Sr atom), fcc Rh and fcc Cu.", "Our list of phases has no other structure of this formula, so none was compared.", "The calculation leaves out spin–orbit coupling, which is strong on Rh, and can change or remove the moments, and with them the order and any gap.", "r²SCAN can give a metal moments that are too large, or that the real one lacks, and can choose the wrong order."], "caution": "Some of these results are doubtful; see the notes after them.", "values": {"formation_energy_eV_per_atom": -0.156, "energy_above_hull_meV_per_atom": 57, "cohesive_energy_eV_per_atom": 4.3, "band_gap_eV": 0.0, "states_at_fermi_level_per_eV_per_atom": 0.74, "unenhanced_sommerfeld_coefficient_mJ_per_K2_per_mol_of_atoms": 1.75, "density_g_per_cm3": 7.03, "volume_Å3_per_atom": 21.07, "magnetic_order": "ferromagnetic", "kind_of_order_is_decided_in_this_method": false, "net_moment_μB_per_formula_unit": 0.98, "dimensions_of_bonding": 3, "is_polar": true, "nearest_neighbours_Å": {"Rh–Rh": 2.5, "Rh–Cu": 2.55, "Sr–Rh": 2.94}, "neighbours": {"Sr": "10 Rh (1 at 2.94 and 9 at 3.38 to 3.75 Å) and 4 Cu (1 at 2.95 and 3 at 3.37 Å)", "Rh1": "3 Rh at 2.50 Å, 3 Cu at 2.58 Å and 4 Sr (1 at 2.94 and 3 at 3.38 Å)", "Rh2": "3 Rh at 2.50 Å, 3 Cu at 2.55 Å and 6 Sr (3 at 3.48 and 3 at 3.75 Å) [distorted icosahedron]", "Cu": "6 Rh (3 at 2.55 and 3 at 2.58 Å) and 4 Sr (1 at 2.95 and 3 at 3.37 Å)"}, "lowest_mixture_of_other_formulas": [{"formula": "SrRh2", "space_group": "Fd-3m", "share_of_atoms": 0.5, "formation_energy_eV_per_atom": -0.278, "structure_is_from": "the Materials Project"}, {"formula": "SrRh2Cu3", "space_group": "P6/mmm", "share_of_atoms": 0.5, "formation_energy_eV_per_atom": -0.149, "structure_is_from": "our own calculations"}], "energy_above_that_mixture_meV_per_atom": 57}, "structure": {"cell": {"a": 4.319, "c": 15.652}, "sites": [["Sr", "3a", 0, 0, 0], ["Rh", "3a", 0, 0, 0.188], ["Rh", "3a", 0, 0, 0.5119], ["Cu", "3a", 0, 0, 0.8112]], "relaxed_in": "r²SCAN", "before_relaxation": {"source": "a calculated one from the Alexandria database", "space_group": "R3m", "cell": {"a": 4.372, "c": 15.675}, "sites": [["Sr", "3a", 0, 0, 0], ["Rh", "3a", 0, 0, 0.189], ["Rh", "3a", 0, 0, 0.5121], ["Cu", "3a", 0, 0, 0.8105]]}}, "notes_on_the_results": {"notes": ["The magnetic order is undecided, since the lowest states are too close to rank with confidence."]}, "run_times": {"relaxation_and_ground_state": ["The learned potential PET-MAD, first guess at the structure, which DFT may not use (4 atoms): 16 s on 4 vCPUs (AMD EPYC).", "r²SCAN single point, 8 runs: from 7 s (4 atoms, 128 k-points, spin-polarised) to 37 s (8 atoms, 392 k-points, spin-polarised, light settings) on 4 vCPUs (AMD EPYC), summing to 2.3 min.", "r²SCAN single point, 5 runs (spin-polarised): from 16 s (8 atoms, 392 k-points, light settings) to 53 s (16 atoms, 256 k-points, light settings) on 16 vCPUs (AMD EPYC), summing to 2.6 min.", "r²SCAN relaxation (4 atoms, 500 k-points, spin-polarised, 6 steps): 27 s on 4 vCPUs (AMD EPYC).", "r²SCAN relaxation, 2 runs (4 atoms, spin-polarised): 18 s (2,560 k-points, 4 steps) and 31 s (3,200 k-points, 5 steps) on 16 vCPUs (AMD EPYC).", "r²SCAN single point (4 atoms, 675 k-points, spin-polarised, light settings): 27 s on 4 vCPUs (AMD EPYC).", "r²SCAN single point, 2 runs (8 atoms, spin-polarised, light settings): 2.1 min (350 k-points) and 2.2 min (392 k-points) on 16 vCPUs (AMD EPYC).", "r²SCAN single point with band energies (4 atoms, 3,200 k-points, bands at 264 k-points, spin-polarised): 22 s on 16 vCPUs (AMD EPYC).", "Together these used 2.4 vCPU-hours."]}}